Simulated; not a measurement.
{"property": "core-level binding energies and their shifts (XPS)", "surface": "bare Si₀.₅Ge₀.₅(100), with buckled dimers (p(2×2))", "species": "HfCl4 (hafnium tetrachloride), adsorbed whole. Its Hf is bonded to 2 Ge of the surface; 2 of its Cl are each bonded to 1 Si of the surface.", "structure_from": "r²SCAN+rVV10 in our DFT code relaxed it, after a search with a learned potential. It's the lowest structure found in which the adsorbate stays whole, and its reactions, which may lead lower, weren't searched for. In that functional it lies at -1.48 eV from the clean slab and the free adsorbate.", "series": ["Core levels after adsorption of compounds of Hf on bare Si₀.₅Ge₀.₅(100), with buckled dimers (p(2×2)), changing the ligands", "Core levels after adsorption of the compounds MCl4 on bare Si₀.₅Ge₀.₅(100), with buckled dimers (p(2×2)), changing the central atom M", "Core levels after adsorption of HfCl4 on the bare (100) faces of group IV, changing the crystal", "Core levels after adsorption of HfCl4 on Si₀.₅Ge₀.₅(100), changing how the surface is ended"], "slab": "The slab was cut from the bulk crystal, with 7 atomic layers and an H-capped back. The lowest 2 layers and their H are held. Here its cell has 28 Si, 28 Ge, 16 H, Hf and 4 Cl in all, on 1.22 nm², which makes 0.82 of the added species per nm². The alloy is one random arrangement, with each layer half Ge and every dimer Si–Ge, whereas Ge gathers at a real face.", "definition": "A binding energy is the energy that takes one electron out of that atom's core shell, with the other electrons relaxed and the nuclei held, as in the main line of an X-ray photoelectron spectrum (XPS). It counts from the clean face's vacuum level, with the substrate's own lines held where they are on the clean face, as spectra are aligned in practice. A measured spectrum counts from the sample's Fermi level, and so lies several eV lower, so it's the distances between the lines here, the substrate's included, that compare with one. A shift is this line less the other, so that a positive one is a higher binding energy. Its initial-state part is the change in the depth of the shell's Kohn–Sham level without a hole, and its final-state part is the rest, which is negative where the hole is better screened. Satellites, multiplets and vibrations are left out.", "method": "Plane-wave PAW DFT in VASP 6.6.1, in r²SCAN, HSE06 and PBEsol, all on that one structure, with a cutoff of 450 eV, real-space projectors, Gaussian smearing of 0.05 eV, a shifted 2×2 mesh, and the Coulomb kernel cut off across the vacuum. The PAW files are Si_GW, Ge_d, H, Hf_sv_GW and Cl_GW. Each energy is the difference of two self-consistent total energies, with and without the hole (ΔSCF). The hole is spherical and has no spin, and the rest of the core is frozen. The runs have no spin. The electron leaves the slab. Our own classical correction turns the thin slab, with a hole in every cell, into a thick solid with one hole. It treats the hole as a charge in a layered dielectric (after Komsa and Pasquarello, Phys. Rev. Lett. 110, 095505, 2013), whose permittivity is the slab's own answer to a field in r²SCAN. With a hole the bands' fillings are held, with few or no empty bands, so VASP's warnings of too few bands and of their order are expected. The energy is minimised until a step gains under 3 meV, or for at most 16 steps (twice, if those still gain over 30), in PBEsol from the ground state's orbitals, and then in each other functional from the last one's. That aims at the state which grows out of the ground state, though where the hole pulls an empty level down, electrons can drift into it. Ge's 3d shell is in the valence, so a hole in its 3p shell stands in for one in 3d. HSE06 took one point of that mesh, plus r²SCAN's change from there to the whole mesh. Charges are Bader's, from critic2, and count the hole's own. They're only a rough guide to a shift, since a hole makes its atom's basin swell, and the border between two atoms of one element moves easily. So a species' gain of Bader electrons overstates what the hole draws from the slab, most of all where its atom is bonded to the surface. A bond here is a distance within about 0.4 Å of the sum of two covalent radii.", "scale": "The calculation gives only differences, so each functional is made to match one measured line of each element, which no shift depends on: Hf 4f7/2 at 14.2 eV from the Fermi level in hafnium (as given by the X-Ray Data Booklet), with HSE06 made to match r²SCAN on HfCl4 gas instead; Cl 2p3/2 at 207.39 eV in HCl gas (as given by Beach, 1985); Si 2p3/2 at 107.1 eV in SiH4 gas (our estimate from the 107.3 eV that Ozaki et al., 2016 give for Si 2p, which we take for the doublet's centre); Ge 3d5/2 at 36.85 eV in GeH4 gas (our estimate from the unresolved doublet's 36.9 eV in Perry and Jolly, 1973, on a later calibration). ", "known_errors": "Our lab check was on bare and ended faces of Si, Ge, diamond and SiC, small organic molecules on Si and Ge, and bare III–V faces. r²SCAN missed 31 measured shifts between two lines of one element in one sample by 0.12 eV on average, or 25% of their mean size (HSE06 by 0.12 eV and PBEsol by 0.14 eV), and by 0.6 at most, and had the right sign in 24 of the 25 of 0.2 eV or more. It missed 6 distances between lines of unlike elements by 0.17 eV on average, or 0.06% (HSE06 by 0.16 eV and PBEsol by 0.24 eV), and by 0.3 at most. In a change of those from one species or surface to another it missed by 0.23 eV, or 25% of the changes' mean size. That met our own marks. It had no case like this one, with such a species on this sort of substrate, so these values' errors may be larger. A transition metal's own line in a compound is less sure: r²SCAN missed 6 measured shifts of Ti, Cr, Fe and Co between gases by 0.45 eV on average, or 18% (HSE06 by 0.30 eV). The scale of Hf is set in a metallic crystal, and carries over to other materials less well. On such scales r²SCAN's binding energies of gases were off from measurements by -0.1 to +0.1 eV for Sn, -1.2 to -0.3 eV for Ti, -1.1 to -0.3 eV for Cr, +0.3 to +0.4 eV for Fe and +0.2 to +0.9 eV for Co (at most 0.3%), and no other element was tested. A distance between such a line and another element's has that error too, and shifts between like compounds should be surer. On the molecules by which we chose the PAW files, r²SCAN's shifts differed on average from those of all-electron PySCF, whose whole core relaxes, by 0.04 eV for Hf (2%; 3 molecules; 0.25 eV in the final-state part alone), 0.09 eV for Cl (3%; 7 molecules; 0.03 eV in the final-state part alone), 0.18 eV for Si (7%; 6 molecules; 0.11 eV in the final-state part alone) and 0.04 eV for Ge (1%; 5 molecules; 0.10 eV in the final-state part alone). In tests on a few insulators and semiconductors, a line moved by 0.03 eV on average and 0.16 at most with the holes twice as far apart, at the same coverage (21 holes, in PBEsol); by 0.03 eV on average and 0.10 at most with a thicker slab (9 holes, in PBEsol); by 0.01 eV on average and 0.08 at most with a finer k-mesh (15 holes, in PBEsol); by 0.03 eV on average and 0.13 at most with a cutoff of 600 eV and exact projectors (9 holes, in r²SCAN). Between our thin slabs of one compound, the distance of the substrate's own lines from each other varies by up to about 0.4 eV (0.7 in SrTiO₃). No shift of a surface species from a free molecule was checked against measurements, and such a one also has the error of the face's vacuum level. The lines are for this coverage, and include the field of the species in the other cells. In three PBEsol tests outside metals, a quarter of the coverage moved a line by 0.14 to 0.37 eV, or 14 to 27% of the species' change to the vacuum level. A line also depends on its structure: bonds 0.02 Å shorter moved one molecule's Hf 4f by 0.22 eV.", "substrate": {"about": "Its own lines are of a hole on one atom near the clean slab's middle, which is only 4 Å under its outermost atoms, moved by their initial-state shifts to the mean of that element's atoms there.", "binding_energy_eV": {"Si 2p3/2": {"r²SCAN": 104.21, "HSE06": 104.23, "PBEsol": 104.29}, "Ge 3d5/2": {"r²SCAN": 33.92, "HSE06": 33.94, "PBEsol": 33.93}}, "standard_deviation_of_those_atoms'_levels_in_r²SCAN_eV": {"Si": 0.13, "Ge": 0.08}, "electronic_permittivity_in_the_slab's_middle_in_r²SCAN": 14.2, "change_of_the_vacuum_level_from_the_clean_face's_in_r²SCAN_eV": 0.28}, "lines": [{"line": "Hf 4f7/2", "atom": "Hf1", "which_is": "Hf in HfCl4, bonded to 4 Cl, and to 2 Ge of the surface", "atoms_like_it_with_itself": 1, "bond_lengths_ang": {"Cl": [2.32, 2.32, 2.53, 2.53], "surface Ge": [2.97, 2.98]}, "height_over_the_clean_face's_outermost_heavy_atom_ang": 1.9, "doubt": "Its energy was slow to settle, probably as electrons drifted into a level that the hole pulls down. So every functional's value may include some or all of that transfer, and a measured line may be split, or lie higher. ", "binding_energy_eV": {"r²SCAN": 22.11, "HSE06": 22.11, "PBEsol": 21.65}, "shifts": [{"from": "free HfCl4's Hf bonded to 4 Cl", "eV": {"r²SCAN": -2.16, "HSE06": -2.16, "PBEsol": -2.24}, "initial-state_part_in_r²SCAN_eV": 0.31, "final-state_part_in_r²SCAN_eV": -2.47}], "in_r²SCAN": {"bader_charge_without_and_with_the_hole_e": [2.23, 2.02], "species'_gain_of_bader_electrons_with_the_hole": 0.7, "correction_for_the_hole's_images_already_included_eV": 2.61}}, {"line": "Cl 2p3/2", "atom": "Cl2", "which_is": "Cl in HfCl4, bonded to Hf, and to Si of the surface", "atoms_like_it_with_itself": 2, "bond_lengths_ang": {"Hf": [2.53], "surface Si": [2.31]}, "height_over_the_clean_face's_outermost_heavy_atom_ang": 1.4, "binding_energy_eV": {"r²SCAN": 204.74, "HSE06": 204.69, "PBEsol": 204.63}, "shifts": [{"from": "free HfCl4's Cl bonded to Hf", "eV": {"r²SCAN": -1.39, "HSE06": -1.46, "PBEsol": -1.51}, "initial-state_part_in_r²SCAN_eV": 0.83, "final-state_part_in_r²SCAN_eV": -2.22}], "in_r²SCAN": {"bader_charge_without_and_with_the_hole_e": [-0.69, -0.04], "species'_gain_of_bader_electrons_with_the_hole": 0.26, "correction_for_the_hole's_images_already_included_eV": 2.59}}, {"line": "Cl 2p3/2", "atom": "Cl3", "which_is": "Cl in HfCl4, bonded to Hf", "atoms_like_it_with_itself": 2, "bond_lengths_ang": {"Hf": [2.32]}, "height_over_the_clean_face's_outermost_heavy_atom_ang": 3.5, "doubt": "Its energy was slow to settle, probably as electrons drifted into a level that the hole pulls down. So every functional's value may include some or all of that transfer, and a measured line may be split, or lie higher. ", "binding_energy_eV": {"r²SCAN": 203.75, "HSE06": 203.71, "PBEsol": 203.73}, "shifts": [{"from": "free HfCl4's Cl bonded to Hf", "eV": {"r²SCAN": -2.37, "HSE06": -2.44, "PBEsol": -2.41}, "initial-state_part_in_r²SCAN_eV": -0.46, "final-state_part_in_r²SCAN_eV": -1.91}], "in_r²SCAN": {"bader_charge_without_and_with_the_hole_e": [-0.57, 0.08], "species'_gain_of_bader_electrons_with_the_hole": 0.38, "correction_for_the_hole's_images_already_included_eV": 2.92}}, {"line": "Si 2p3/2", "atom": "Si4", "which_is": "surface Si bonded to Si and 2 Ge, and to Cl of the species", "atoms_like_it_with_itself": 1, "bond_lengths_ang": {"Si": [2.33], "Ge": [2.39, 2.46], "species Cl": [2.31]}, "height_over_the_clean_face's_outermost_heavy_atom_ang": -0.7, "binding_energy_eV": {"r²SCAN": 104.88, "HSE06": 104.97, "PBEsol": 104.89}, "shifts": [{"from": "the substrate's own line", "eV": {"r²SCAN": 0.67, "HSE06": 0.74, "PBEsol": 0.6}, "initial-state_part_in_r²SCAN_eV": 0.6, "final-state_part_in_r²SCAN_eV": 0.07}], "in_r²SCAN": {"bader_charge_without_and_with_the_hole_e": [0.36, -0.41], "correction_for_the_hole's_images_already_included_eV": 2.39}}, {"line": "Ge 3d5/2", "atom": "Ge5", "which_is": "surface Ge bonded to 2 Si and Ge, and to Hf of the species", "atoms_like_it_with_itself": 2, "bond_lengths_ang": {"Si": [2.44, 2.46], "Ge": [2.51], "species Hf": [2.98]}, "height_over_the_clean_face's_outermost_heavy_atom_ang": -0.2, "binding_energy_eV": {"r²SCAN": 33.45, "HSE06": 33.52, "PBEsol": 33.5}, "shifts": [{"from": "the substrate's own line", "eV": {"r²SCAN": -0.46, "HSE06": -0.41, "PBEsol": -0.42}, "initial-state_part_in_r²SCAN_eV": -0.46, "final-state_part_in_r²SCAN_eV": 0.0}], "in_r²SCAN": {"bader_charge_without_and_with_the_hole_e": [-0.28, -0.68], "correction_for_the_hole's_images_already_included_eV": 2.39}}, {"line": "Si 2p3/2", "atom": "Si6", "which_is": "surface Si bonded to 2 Si and Ge, and to Cl of the species", "atoms_like_it_with_itself": 1, "bond_lengths_ang": {"Si": [2.34, 2.35], "Ge": [2.47], "species Cl": [2.31]}, "height_over_the_clean_face's_outermost_heavy_atom_ang": -0.7, "binding_energy_eV": {"r²SCAN": 104.88, "HSE06": 104.97, "PBEsol": 104.89}, "shifts": [{"from": "the substrate's own line", "eV": {"r²SCAN": 0.67, "HSE06": 0.75, "PBEsol": 0.6}, "initial-state_part_in_r²SCAN_eV": 0.58, "final-state_part_in_r²SCAN_eV": 0.09}], "in_r²SCAN": {"bader_charge_without_and_with_the_hole_e": [0.13, -0.61], "correction_for_the_hole's_images_already_included_eV": 2.39}}], "agreement_of_the_functionals": {"shifts_whose_sign_they_agree_on": 6, "shifts_whose_sign_they_disagree_on": 0, "their_mean_span": "0.10 eV, or 8% of the shifts' mean size"}, "clean_face's_top_atoms'_binding_energies_in_r²SCAN_eV": ["Ge bonded to Si and 2 Ge, 0.0 Å deep: 33.40", "Si bonded to 3 Ge, 0.9 Å deep: 104.36", "Ge bonded to 2 Si and Ge, 0.0 Å deep: 33.38", "Ge bonded to 3 Si, 0.1 Å deep: 33.32", "Si bonded to Si and 2 Ge, 0.9 Å deep: 104.31", "Si bonded to 2 Si and Ge, 0.9 Å deep: 104.28", "Ge bonded to Si and 3 Ge, 1.5 Å deep: 33.81", "Si bonded to Si and 3 Ge, 1.6 Å deep: 104.17"], "structure": {"about": "In Å, with z along the outward normal. The atoms with lines are numbered, and the rest of the species and the slab's nearest atoms follow.", "cell_ang": [[11.067, 0.0, 0.0], [0.0, 11.067, 0.0], [0.0, 0.0, 24.0]], "atoms": ["Hf1 0.00 0.00 0.00", "Cl2 -2.47 0.22 -0.52", "Cl3 -0.02 -1.71 1.56", "Si4 2.21 0.54 -2.64", "Ge5 0.36 2.08 -2.11", "Si6 -2.20 -0.52 -2.69", "Cl 2.47 -0.22 -0.48", "Cl -0.01 1.70 1.58", "Si 1.32 -1.29 -3.76", "Si -1.26 1.34 -3.77", "Si -4.15 -1.54 -3.51", "Ge 4.21 1.56 -3.48", "Ge -0.34 -2.04 -2.14", "Ge 1.35 4.00 -3.38", "Ge -2.75 -2.72 -5.07", "Ge 2.80 2.79 -5.06", "Si 0.03 0.01 -5.20"]}, "run_times": ["the ground state of a slab in VASP, in PBEsol and then r²SCAN, with its answer to a field (77 atoms): 1,008 s on 16 vCPUs (Intel Xeon).", "the ground state of a slab in VASP, in PBEsol and then r²SCAN and then HSE06 (77 atoms): 2,036 s on 16 vCPUs (Intel Xeon).", "a core hole of a slab in VASP, in PBEsol and then r²SCAN, 6 runs (77 atoms): 398 to 733 s each on 16 vCPUs (AMD EPYC, Intel Xeon).", "a core hole of a slab in VASP, in PBEsol and then r²SCAN and then HSE06, 6 runs (77 atoms): 806 to 1,176 s each on 16 vCPUs (AMD EPYC)."]}